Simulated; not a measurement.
{"film": "amorphous In–Ga–Zn oxide (In:Ga:Zn = 2:2:1)", "defect": "one added H", "method": "Plane-wave PAW DFT in VASP 6.6.1, with the potentials In_d, Ga_d_GW, Zn, O and H, at 450 eV, in a periodic amorphous cell of about 72 metal atoms, made self-consistent at the one k-point (¼, ¼, ¼). Each run begins with a rough one in PBEsol, which in a charged cell gives a BRMIX warning, as it starts from neutral atoms. Every run is a single point at a structure that r²SCAN relaxed in our DFT code, in a cell that a learned potential had quenched. A defect's structure is a minimum from a search about one site. It needn't be the lowest there, nor its charge the stable one. The cell has one defect for about 100 O, and a uniform background cancels any charge. Its O are matched to the perfect film's by the least movement, which also names any vacant site, and a distance from the defect is from the nearest of that site and its H. r²SCAN and LAK are meta-GGAs, and HSE06 is a screened hybrid. A shift is a core electron's binding energy, as XPS sees it, less its element's mean in the perfect cell. An initial-state shift has no hole, and is that of the depth of r²SCAN's 1s level, for the metals too. A shift with the hole comes from the cost in total energy of taking an electron from one atom's O 1s, In 3d, Ga 2p or Zn 2p shell and out of the cell, while the valence electrons relax, without spin, and the atoms and the other core electrons are held. That cost less the 1s level's depth is set against its mean over eight O, or two atoms of that metal, drawn at random from the perfect cell, and the difference is added to the initial-state shift. A defect's cell is aligned with the perfect one on the levels of the half of the atoms that lie furthest from the defect. The atoms described are any hydroxyl's O, the nearest metal to any H on metal and, where electrons are trapped, the nearby metal or pair of metals whose spheres gain most s electrons in r²SCAN. Beside an H, those must also match the metals that hold the electrons in our DFT code. If that leaves no O or no metal, the most changed one is added, which is that within 4 Å whose 1s level the defect moves most, up or down. In, Ga and Zn count as bonded to O within 2.65, 2.35 and 2.5 Å, and to H within 2.45, 2.2 and 2.25, and H to O within 1.3.", "film's_making": "The film is modelled by 8 cubic, periodic and stoichiometric cells of 168 atoms, with no surface and no hydrogen of their own. A learned potential cooled each from a melt, at 10 K/ps from 1,900 to 700 K, at no pressure. r²SCAN relaxed the cells to zero pressure, though a cube keeps a shear stress of about 1 GPa, and aged them: it put a vacancy (neutral, and +2) or a proton at each O, or a hydride beside each metal atom, relaxed, undid that and relaxed again, and kept any form that was over 0.04 eV lower with no O–O or metal–metal bond. A wider search can still find lower ones. A sputtered or ALD film isn't made so, and its structure may differ.", "known_errors": "An initial-state shift can have the wrong sign beside a defect: in our first 450 or so defects, r²SCAN's hole added 0.4 to 1.0 eV at a hydroxyl, and took 0.3 to 1.0 eV from a metal with trapped electrons, 0.2 ± 0.1 from a hydride's metal and 0.1 ± 0.2 from an O beside a vacancy. Beside a charged defect that was alone, with no free carriers, the shifts would be roughly 0.2 eV higher for each positive charge and lower for each negative one, which can be 100% of them, and that isn't added. The few drawn atoms leave the zero of the shifts with a hole unsure by about 0.04 eV, or 8% of a shift of 0.5 eV. In five defects' cells, a cutoff of 600 eV or four k-points moved r²SCAN's shifts by at most 0.01 eV, or 2% of their mean size. Between gases, such shifts were within about 5% of those of PySCF with all electrons, though each metal had only two or three gases. No larger cell was tried, and no second code has repeated a film.", "lab_check": "Against hydroxyls' measured O 1s shifts in eight crystalline hydroxides and oxyhydroxides, r²SCAN's were 14% (0.16 eV) off on average, mostly too small, which passes our bar of 25%. LAK's and HSE06's were 12% off. In amorphous InGaZnO₄, ZnGa₂O₄ and ZnAl₂O₄, seven separations of O 1s from a metal's line, less the same in that metal's own oxide, were 92% (0.23 eV) off in r²SCAN, which misses that bar, though the sources themselves scatter by 0.1 to 0.3 eV. The shifts of metal–metal bonds in GaSe and InSe had the right sign and were 33% too small, but are too few for a test. No shift at a vacancy or a hydride was checked.", "series": "XPS shifts: added H atoms in amorphous In–Ga–Zn oxide (In:Ga:Zn = 2:2:1)", "cell": {"name": "cell 5, site 70", "atoms_with_no_defect": "In28 Ga28 Zn14 O98", "side_Å": 12.82, "film's_density_g/cm³": 5.88}, "charge": "−1", "hydrogen_is": "a hydroxyl", "atoms_within_4_Å_of_the_defect_or_described_below,_by_their_numbers_in_this_cell,_xyz_in_Å": "H 168: 0.00 0.00 0.00; O 70: -0.46 -0.84 0.24; O 74: 0.85 1.36 -0.99; Zn 63: -0.88 -1.69 -1.57; In 16: -1.76 -0.35 1.96; In 14: 2.72 0.35 -0.57; Ga 33: -0.21 2.86 -0.35; Zn 57: 0.26 -2.58 1.40; O 119: 2.45 0.84 1.45; O 135: -0.88 -0.29 -2.94; O 86: -1.53 1.68 2.10; O 88: -2.05 2.21 -0.90; O 112: -0.12 -1.31 2.89; In 8: 0.87 0.88 -3.10; O 150: 0.68 -2.67 -2.15; Zn 64: -2.36 0.97 -2.49; O 113: 2.51 -0.45 -2.59; O 161: -2.63 -2.25 -1.15; In 3: 1.89 -0.36 3.13; O 103: -3.60 0.06 0.93; O 148: 2.14 -2.43 1.99; O 132: -0.37 -3.87 0.10; O 140: 3.50 -1.63 -0.55; Zn 59: -0.61 4.08 1.80", "about_this_form": ["In r²SCAN this form's highest filled level lies over the conduction edge or within 0.3 eV of it, so in a larger cell the band may take its electrons.", "The perfect film here is a lower form of the cell, to which the search for this defect led, though the drawn atoms are the first form's.", "Its H is bonded as at charge +1, and metals nearby trap the two further electrons. Except in Ga-rich films with no In, such forms nearly always lie over their site's form at +1 in HSE06, even with the Fermi level at the conduction edge.", "The film doesn't go back once this defect is undone, so its changes include a lasting rearrangement."], "atoms": [{"line": "O 1s of atom 70", "is": "a hydroxyl's O", "neighbours_(and_how_many_O_each_metal_has)": "Zn at 2.05 Å (4 O), In at 2.21 Å (5 O), Zn at 2.21 Å (5 O); H at 0.986 Å", "from_the_defect_Å": 0.99, "in_the_perfect_film": "Zn at 1.91 Å (4 O), Zn at 1.95 Å (5 O), In at 2.05 Å (5 O)", "moved_from_there_Å": 0.21, "initial-state_shift_in_r²SCAN_eV": 0.75, "of_which_the_change_from_the_perfect_film_eV": 1.58, "shift_with_the_hole_eV": {"r²SCAN": 1.33, "LAK": 1.47, "HSE06": 1.34}}, {"line": "Ga 2p of atom 33", "is": "a metal with a share of the trapped electrons", "neighbours": "O at 1.95, 2.03 and 2.03 Å; nearest metal Zn at 2.50 Å", "from_the_defect_Å": 2.89, "in_the_perfect_film": "O at 1.79, 1.83, 1.93 and 1.94 Å; nearest metal Zn at 3.09 Å", "moved_from_there_Å": 0.39, "s_electrons_gained_in_r²SCAN": 0.17, "initial-state_shift_in_r²SCAN_eV": 0.03, "of_which_the_change_from_the_perfect_film_eV": 0.14, "shift_with_the_hole_eV": {"r²SCAN": -0.5, "LAK": -0.5, "HSE06": -0.57}}, {"line": "Zn 2p of atom 59", "is": "a metal with a share of the trapped electrons", "neighbours": "O at 2.03, 2.10 and 2.18 Å; nearest metal Ga at 2.50 Å", "from_the_defect_Å": 4.5, "in_the_perfect_film": "O at 1.92, 2.01, 2.06 and 2.08 Å; nearest metal Ga at 2.98 Å", "moved_from_there_Å": 0.21, "s_electrons_gained_in_r²SCAN": 0.05, "initial-state_shift_in_r²SCAN_eV": 0.43, "of_which_the_change_from_the_perfect_film_eV": 0.57, "shift_with_the_hole_eV": {"r²SCAN": -0.19, "LAK": -0.27, "HSE06": -0.27}}], "other_atoms_within_4_Å": {"columns": "the atom (and its neighbours), its distance from the defect in Å, its initial-state shift in r²SCAN, and the change in that from the perfect film, in eV", "rows": ["O 74 (In2Ga) 1.88 0.03 0.31", "Zn 63 (4 O) 2.47 -0.32 0.41", "In 16 (5 O) 2.66 0.20 0.28", "In 14 (5 O) 2.80 0.55 0.27", "Zn 57 (5 O) 2.95 0.62 0.64", "O 119 (In3) 2.97 0.08 0.23", "O 135 (In2Zn2) 3.08 0.24 0.12", "O 86 (In2Ga, was InGaZn) 3.09 -0.52 0.19", "O 88 (In2GaZn) 3.15 0.14 -0.40", "O 112 (In3Zn) 3.17 0.53 0.57", "In 8 (6 O) 3.34 -0.22 0.33", "O 150 (Ga2Zn) 3.50 -0.23 0.21", "Zn 64 (4 O) 3.57 0.04 -0.10", "O 113 (In3Ga) 3.63 0.22 0.24", "O 161 (In2Zn) 3.65 -0.47 0.19", "In 3 (6 O) 3.67 0.39 0.21", "O 103 (In4) 3.72 0.35 -0.31", "O 148 (InGaZn2) 3.80 0.51 0.16", "O 132 (InGa2Zn) 3.89 0.43 0.20", "O 140 (InGa3) 3.90 0.39 0.09"]}, "initial-state_shifts_in_r²SCAN_of_the_cell's_97_O_other_than_a_hydroxyl's": {"mean_change_from_the_perfect_film_of_the_13_within_4_Å_eV": 0.14, "greatest_eV": {"here": 0.94, "at_the_same_sites_in_the_perfect_film": 0.9}, "number_over_+0.8_eV": {"here": 3, "at_the_same_sites_in_the_perfect_film": 3}}, "rough_addition_to_the_shifts_beside_the_defect_if_it_were_alone,_with_no_background_or_free_carriers,_as_a_point_charge_in_the_film's_calculated_static_permittivity_eV": -0.21, "mean_seconds_for_one_hole_on_16_vCPUs,_with_the_last_two_starting_from_r²SCAN's_orbitals": {"the start in PBEsol": 239, "r²SCAN": 464, "LAK": 600, "HSE06": 2833}, "run_times": ["r²SCAN ground state, with core levels and field gradients, in VASP, 2 runs (168 to 169 atoms): 749 to 1,105 s each on 16 vCPUs (Intel Xeon).", "single points with a core hole in r²SCAN, then LAK, then HSE06, in VASP, 3 runs (169 atoms): 3,792 to 4,782 s each on 16 vCPUs (AMD EPYC).", "LAK ground state, with core levels and field gradients, in VASP (169 atoms): 1,014 s on 16 vCPUs (AMD EPYC).", "HSE06 ground state, with core levels and field gradients, in VASP (169 atoms): 3,346 s on 16 vCPUs (AMD EPYC)."]}